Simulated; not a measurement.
{"formula": "C8H6O4", "space_group": "P-1", "property": "orbital make-up of the electronic states", "method": {"name": "r²SCAN+rVV10, with Löwdin's projections of the states", "program": "our DFT code", "known_error": "In our tests on 61 crystals, our DFT code and VASP agreed within 0.05 eV on a centre and 1 point on a share nine times in ten, but another choice of orbitals often changes a share by 10 to 60% of itself, and typically moves a centre by 0.1 eV, or by 0.3 for an early metal's d and 0.7 for a metal's p."}, "notes": ["Our DFT code projects the states on free atoms' orbitals, made orthogonal by Löwdin's method, and our own script averages over energy, so counts and shares are approximate.", "A shell's centre is the mean energy of the middle 80% of its filled states, over all its element's atoms, and its marks are the means around their 10% and 90% points. Its count includes its share of the bonds, so a formally empty shell has one too.", "Energies are from the valence-band top, and states are counted down to −12 eV. A shell may have gaps between its marks, so its centre is a mean and needn't be a level. Weight in a distant band can pull a mark far out, and the centre too.", "The shares of the highest filled and the lowest empty state are means over any states that are degenerate with them. Those within 0.3 eV can differ, since a flatter band nearby can outweigh that state.", "The rest of the states lies in shells that aren't named, such as most elements' outer s, or in no orbital, as between the atoms.", "The remaining notes are on the crystal's structure and ground state.", "In a crystal of molecules, the gap in r²SCAN+rVV10 was typically 35 to 45% narrower than by G₀W₀ in our tests."], "caution": "Some of these results are doubtful; see the notes after them.", "structure": {"cell": {"a": 6.627, "b": 7.06, "c": 7.977, "alpha": 91.37, "beta": 104.56, "gamma": 113.79}, "sites": [["C", "2i", 0.0639, 0.2785, 0.0817], ["C", "2i", 0.1738, 0.3831, 0.3697], ["C", "2i", 0.1811, 0.1907, 0.3441], ["C", "2i", 0.2427, 0.4936, 0.534], ["C", "2i", 0.2573, 0.0992, 0.4802], ["C", "2i", 0.3212, 0.4037, 0.6745], ["C", "2i", 0.3287, 0.2103, 0.6495], ["C", "2i", 0.4098, 0.1238, 0.8033], ["H", "2i", 0.1096, 0.783, 1.0071], ["H", "2i", 0.1954, 0.3468, 0.014], ["H", "2i", 0.2391, 0.6438, 0.554], ["H", "2i", 0.261, 0.9489, 0.4592], ["H", "2i", 0.3795, 0.4854, 0.8062], ["H", "2i", 0.4522, 0.8827, 0.8828], ["O", "2i", 0.0896, 0.436, 0.2141], ["O", "2i", 0.0986, 0.1147, 0.1703], ["O", "2i", 0.3987, 0.9355, 0.7701], ["O", "2i", 0.4835, 0.2196, 0.954]], "relaxed_in": "r²SCAN+rVV10", "starting_structure": "a measured one from the Crystallography Open Database"}, "values": {"filled_shells": {"C 2p": {"electrons_per_atom": 2.5, "centre_eV": -5.72, "lower_mark_eV": -10.0, "upper_mark_eV": -1.4}, "H 1s": {"electrons_per_atom": 0.6, "centre_eV": -6.52, "lower_mark_eV": -10.4, "upper_mark_eV": -3.3}, "O 2p": {"electrons_per_atom": 4.4, "centre_eV": -5.08, "lower_mark_eV": -9.4, "upper_mark_eV": -1.8}}, "shares_within_0.3_eV_of_the_valence_band_top_percent": {"C 2p": 54, "O 2p": 39, "H 1s": 5, "the rest": 2}, "shares_within_0.3_eV_of_the_conduction_band_bottom_percent": {"C 2p": 73, "O 2p": 22, "H 1s": 1, "the rest": 4}, "shares_of_the_highest_filled_state_percent": {"C 2p": 60, "O 2p": 35, "H 1s": 4, "the rest": 1}, "shares_of_the_lowest_empty_state_percent": {"C 2p": 73, "O 2p": 21, "H 1s": 1, "the rest": 5}}, "ground_state": {"method": "r²SCAN+rVV10", "program": "our DFT code", "energy_above_hull_meV_per_atom": 240, "magnetic_order": "none"}, "notes_on_the_results": {"notes": ["What a shell has below the lowest energy that is counted, as in the 2s bands of N, O and F, is left out, so its count can be short. That limit may run through a band here, so the marks and centres of H 1s may depend on it.", "The remaining notes are on the crystal's structure and ground state.", "Its volume ends 8% smaller and its cell's a ends 6% shorter than in the measured structure from which it began. The calculation leaves out thermal and zero-point expansion."]}, "run_times": {"this_property": ["Our DFT code, r²SCAN+rVV10 single point with density of states (36 atoms, 80 k-points, 720-point k-mesh for the density of states): 2.4 min on 16 vCPUs (Intel Xeon)."]}}